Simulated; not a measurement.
{"formula": "Rb2Sc2In2O7", "space_group": "P-31m", "property": "effective masses", "method": {"name": "r²SCAN without spin–orbit coupling or phonons, as the bare bands' conductivity masses, averaged over each edge's carriers at 300 K", "program": "The DFT code and BoltzTraP2 26.3.1", "known_error": "In our tests against HSE06 with spin–orbit coupling, r²SCAN's mean masses were 8% off for the electrons of 12 semiconductors and 13% off for the holes of nine, which were mostly too light."}, "notes": ["A carrier's mass is the harmonic mean over directions.", "The distance to the next band is the least at one k-point, among the states within 0.1 eV of the edge.", "The remaining notes are on the crystal's structure and ground state.", "The gap in r²SCAN is typically 20 to 30% too narrow, by our tests."], "structure": {"cell": {"a": 5.562, "c": 7.334}, "sites": [["Rb", "2c", "1/3", "2/3", 0], ["Sc", "2d", "1/3", "2/3", 0.5], ["In", "2e", 0, 0, 0.2774], ["O", "1a", 0, 0, 0], ["O", "6k", 0.3615, 0, 0.3412]], "relaxed_in": "r²SCAN", "starting_structure": "a calculated one, made by putting other elements into a structure from the Materials Project or the Crystallography Open Database and relaxing it with the learned potential PET-OMat"}, "values": {"electron_mass_mₑ": 0.51, "electron_masses_by_direction_mₑ": {"in the ab plane": 0.5, "along c": 0.52}, "electron_density_of_states_mass_mₑ": 0.49, "effective_density_of_conduction_states_at_300_K_per_cm3": 8.6e+18, "conduction_bottom_at": "Γ", "distance_to_the_next_conduction_band_eV": 2.13, "hole_mass_mₑ": 2.6, "hole_masses_by_direction_mₑ": {"in the ab plane": 2.6, "along c": 2.5}, "hole_density_of_states_mass_mₑ": 6.9, "effective_density_of_valence_states_at_300_K_per_cm3": 4.6e+20, "valence_top_at": "Γ", "distance_to_the_next_valence_band_eV": 0.0}, "ground_state": {"method": "r²SCAN", "program": "dft", "energy_above_hull_meV_per_atom": 30, "magnetic_order": "none"}, "notes_on_the_results": {"notes": ["Two bands meet at the valence top, to within 5 meV."]}, "run_times": {"this_property": ["r²SCAN single point with band energies, 3 runs (13 atoms, 48 k-points): from 7 s (bands at 1 k-point) to 18 s (bands at 86 k-points) on 4 vCPUs (Intel Xeon), summing to 35 s.", "r²SCAN single point with band energies, 4 runs (13 atoms, 48 k-points): from 6 s (bands at 227 k-points) to 14 s (bands at 320 k-points) on 16 vCPUs, summing to 40 s.", "BoltzTraP2, band interpolation and Boltzmann transport (13 atoms, 6 bands, 583 irreducible k-points): 19 s on 4 vCPUs (AMD EPYC).", "Together these used 14 vCPU-minutes."]}}